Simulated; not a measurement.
{"formula": "Ag2Co3F8", "space_group": "C2/m", "property": "refractive index and optical absorption", "method": {"name": "r²SCAN+U by independent particles, moved to HSE06's gap, without excitons, local fields, phonons or spin–orbit coupling", "program": "dft", "known_error": "We have no test on magnets, and in our tests on 54 other crystals with direct gaps over 1.2 eV, it missed the refractive index measured below the gap by 3% on average."}, "notes": ["In a magnet one shift for all transitions is crude, and those within an ion's own shell, which colour many such crystals, are missing.", "The onsets share the error of HSE06's gap. In our tests on 44 magnetic insulators of 3d metals, HSE06 missed the measured gap, mostly an edge of absorption, by 0.7 eV on average, and was usually too wide.", "The remaining notes are on the crystal's structure and ground state.", "In our tests on five chlorides and bromides, the gap in r²SCAN with a U was up to 1.5 eV too narrow. We have tested no fluoride, whose gap may be several eV too narrow.", "r²SCAN+U can choose the wrong magnetic order, or give one to a crystal that really has none."], "caution": "The crystal's structure or ground state is in some doubt; see the notes after the results.", "values": {"refractive_index_at_long_wavelengths": 1.6, "electronic_permittivity": 2.55, "refractive_index_at_589_nm": 1.62, "refractive_index_at_589_nm_by_polarisation": {"at 38° from c": 1.6, "at 35° from a": 1.61, "along b": 1.64}, "birefringence_at_long_wavelengths": 0.03, "birefringence_at_589_nm": 0.032, "abbe_number": 40, "onset_of_direct_absorption_at_1_per_μm_eV": 4.31, "onset_above_band_gap_eV": 1.14, "onset_of_direct_absorption_at_10_per_μm_eV": 5.55, "direct_absorption_at_589_nm_per_μm": 0, "efficiency_of_an_ideal_solar_cell_0.5_μm_thick_by_direct_absorption_percent": 0.3}, "structure": {"cell": {"a": 10.75, "b": 6.272, "c": 5.4, "beta": 93.64}, "sites": [["Ag", "4i", 0.2811, 0, 0.9797], ["Co", "2a", 0, 0, 0], ["Co", "4h", 0, 0.2548, 0.5], ["F", "4i", 0.0975, 0, 0.6758], ["F", "4i", 0.3969, 0, 0.3561], ["F", "8j", 0.0978, 0.226, 0.1914]], "relaxed_in": "r²SCAN+U (U = 2.3 eV on Co)", "starting_structure": "a calculated one from the Alexandria database"}, "ground_state": {"method": "r²SCAN+U", "program": "dft", "energy_above_hull_meV_per_atom": 62, "magnetic_order": "ferromagnetic", "kind_of_order_is_decided_in_this_method": false}, "notes_on_the_results": {"notes": ["Every transition is moved up by 1.08 eV, which makes the least direct gap 3.29 eV, as in HSE06. The band gap in HSE06 is 3.18 eV, and without a phonon or the flip of a spin nothing is absorbed between the two.", "The transition across r²SCAN+U's least direct gap, at Γ, is weak: its Kane energy 2|p|²/m is 0.05 eV, as a mean over polarisations. That is summed over the 2 transitions within about 0.03 eV of the lowest. No transition at that point up to 3.0 eV higher has a mean Kane energy of 1 eV.", "Direct absorption that is under 1 per μm, but can still matter in a thick piece, begins at the least direct gap of 3.29 eV.", "The polarisations' onsets lie close together: their spread, from where one reaches 1 per μm to where all do, is 0.07 eV.", "Sunlight (AM1.5G) offers 1.1 mA/cm² above the band gap of 3.18 eV, of which a film 500 nm thick on a mirror, with no reflection at its front, absorbs 0.1 by direct transitions. With only the radiative loss of a perfect absorber with that gap, a film's efficiency would be 0.3%.", "The remaining notes are on the crystal's structure and ground state.", "The magnetic order is undecided, since the lowest states are too close to rank with confidence.", "The gap depends on the order: in r²SCAN+U and on the same k-points, another state, with opposed spins and no net moment, has a gap that is 0.08 eV wider."]}, "run_times": {"this_property": ["HSE06 single point with band energies (13 atoms, 48 k-points, bands at 3 k-points, spin-polarised): 65 s on 16 vCPUs (AMD EPYC).", "r²SCAN+U single point with independent-particle optics (13 atoms, 216 k-points, 132 bands, k·p interpolation between the k-points, spin-polarised): 68 s on 16 vCPUs (AMD EPYC).", "r²SCAN+U single point with independent-particle optics (13 atoms, 216 k-points, 1 k-point for the optics, 35 empty bands, spin-polarised): 56 s on 16 vCPUs (AMD EPYC).", "Together these used 50 vCPU-minutes."]}}